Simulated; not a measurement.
{"formula": "Zn3V2O8", "space_group": "C2/c", "property": "electric field gradients and quadrupole couplings", "method": {"name": "r²SCAN", "program": "dft", "known_error": "In our tests on 74 crystals, 83 quadrupole couplings of various elements lay typically 10% from the measured ones, and within 25% four times in five, though small ones can be far off."}, "notes": ["The gradients are for atoms at rest. Vzz is the tensor's principal value of largest size. A coupling is the size of eQVzz/h, for the isotope's tabulated quadrupole moment Q (Stone, IAEA, INDC(NDS)-0833, 2021). A site's number counts its element's sites in the structure's order.", "The remaining notes are on the crystal's structure and ground state.", "In our tests on thirteen oxides of pentavalent V, the gap in r²SCAN was from 13% narrower than the measured one to 30% wider, and more often wider."], "caution": "The crystal's structure or ground state is in some doubt; see the notes after the results.", "values": {"sites": {"Zn1": {"Vzz_1e21_V_per_m2": 3.21, "asymmetry": 0.69, "isotope": "67Zn", "quadrupole_coupling_size_MHz": 9.46, "highest_NQR_line_MHz": 2.63}, "Zn2": {"Vzz_1e21_V_per_m2": -2.69, "asymmetry": 0.75, "isotope": "67Zn", "quadrupole_coupling_size_MHz": 7.94, "highest_NQR_line_MHz": 2.19}, "V": {"Vzz_1e21_V_per_m2": -1.86, "asymmetry": 0.32, "Vzz_axis": "at 46° to its shortest bond (to O)", "isotope": "51V", "quadrupole_coupling_size_MHz": 2.34, "highest_NQR_line_MHz": 0.496}, "O1": {"Vzz_1e21_V_per_m2": 3.34, "asymmetry": 0.34, "isotope": "17O", "quadrupole_coupling_size_MHz": 2.07, "highest_NQR_line_MHz": 0.607}, "O2": {"Vzz_1e21_V_per_m2": -3.81, "asymmetry": 0.54, "isotope": "17O", "quadrupole_coupling_size_MHz": 2.36, "highest_NQR_line_MHz": 0.673}, "O3": {"Vzz_1e21_V_per_m2": -4.66, "asymmetry": 0.46, "isotope": "17O", "quadrupole_coupling_size_MHz": 2.89, "highest_NQR_line_MHz": 0.834}, "O4": {"Vzz_1e21_V_per_m2": -4.98, "asymmetry": 0.19, "isotope": "17O", "quadrupole_coupling_size_MHz": 3.08, "highest_NQR_line_MHz": 0.918}}}, "structure": {"cell": {"a": 9.795, "b": 6.858, "c": 10.111, "beta": 110.41}, "sites": [["Zn", "4e", 0, 0.2158, 0.25], ["Zn", "8f", 0.1394, 0.4203, 0.9723], ["V", "8f", 0.1678, 0.1642, 0.6861], ["O", "8f", 0.0716, 0.0396, 0.1409], ["O", "8f", 0.0716, 0.3624, 0.5939], ["O", "8f", 0.2056, 0.1959, 0.8647], ["O", "8f", 0.1719, 0.3669, 0.3525]], "relaxed_in": "r²SCAN", "starting_structure": "a guess, made by putting other elements into another crystal's structure, and relaxing or resizing it with learned potentials"}, "ground_state": {"method": "r²SCAN", "program": "dft", "energy_above_hull_meV_per_atom": 3, "magnetic_order": "none"}, "notes_on_the_results": {"notes": ["By Löwdin's projections, V's d orbitals hold 3.25 electrons, and dxy + dx²−y² − (dxz + dyz)/2 − dz² is −0.06, with z along the axis of Vzz. These counts move charge from anions to cations, so they compare only between sites with like neighbours, and to about 0.03 electron. A positive imbalance makes Vzz more positive, but uneven p orbitals, which aren't counted, often outweigh it.", "The remaining notes are on the crystal's structure and ground state.", "The crystal's relaxation moved far from the starting structure."]}, "run_times": {"this_property": ["r²SCAN single point with electric field gradients (26 atoms, 147 k-points): 13 s on 16 vCPUs (AMD EPYC).", "r²SCAN single point (26 atoms, 147 k-points): 17 s on 16 vCPUs (AMD EPYC).", "Together these used 8.0 vCPU-minutes."]}}